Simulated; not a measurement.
{"formula": "LaZnGe", "space_group": "P6_3/mmc", "property": "relaxed structure and formation energy", "method": {"name": "r²SCAN", "program": "dft", "known_error": "On alloys and other crystals with few anions or none in our tests, it missed measured formation enthalpies by 0.05 eV per atom and volumes by 1.5% on average. Its competing phases and elements may have used any of our builds. Put on one zero, their energies agreed within 0.13 meV per atom in nine of ten, but about one magnetic run in fifty ended in another state."}, "notes": ["A learned potential took the relaxation's first steps, and DFT finished it. No distortion of lower symmetry was looked for, except any that an order of spins or orbitals brings, so the crystal may be unstable against one.", "The hull is built from a list of measured and predicted phases of these elements, in the same method. Most of those were relaxed by a learned potential and then loosely by DFT, which in a few left the potential's cell as it was.", "The states at the Fermi level are averaged over about 0.1 eV.", "The formation energy is relative to double hcp La, hcp Zn and diamond Ge."], "structure": {"cell": {"a": 4.256, "c": 8.855}, "sites": [["La", "2a", 0, 0, 0], ["Zn", "2c", "1/3", "2/3", 0.25], ["Ge", "2d", "1/3", "2/3", 0.75]], "relaxed_in": "r²SCAN", "before_relaxation": {"source": "a calculated one from the Alexandria database", "space_group": "P6_3/mmc", "cell": {"a": 4.293, "c": 8.767}, "sites": [["La", "2a", 0, 0, 0], ["Zn", "2c", "1/3", "2/3", 0.25], ["Ge", "2d", "1/3", "2/3", 0.75]]}}, "values": {"formation_energy_eV_per_atom": -0.793, "energy_above_hull_meV_per_atom": 9, "cohesive_energy_eV_per_atom": 3.89, "band_gap_eV": 0.0, "states_at_fermi_level_per_eV_per_atom": 0.61, "unenhanced_sommerfeld_coefficient_mJ_per_K2_per_mol_of_atoms": 1.45, "density_g_per_cm3": 6.62, "volume_Å3_per_atom": 23.15, "magnetic_order": "none", "dimensions_of_bonding": 3, "is_polar": false, "nearest_neighbours_Å": {"Zn–Ge": 2.46, "La–Zn": 3.31}, "neighbours": {"La": "6 Zn at 3.31 Å and 6 Ge at 3.31 Å", "Zn": "3 Ge at 2.46 Å and 6 La at 3.31 Å", "Ge": "3 Zn at 2.46 Å and 6 La at 3.31 Å"}, "lowest_mixture_of_other_formulas": [{"formula": "La3Zn2Ge4", "space_group": "C2/m", "share_of_atoms": 0.538, "formation_energy_eV_per_atom": -0.809, "structure_is_from": "Alexandria"}, {"formula": "La2Zn5Ge", "space_group": "Cmcm", "share_of_atoms": 0.342, "formation_energy_eV_per_atom": -0.537, "structure_is_by_analogy": true}, {"formula": "La4Ge3", "space_group": "I-43d", "share_of_atoms": 0.12, "formation_energy_eV_per_atom": -0.974, "structure_is_by_analogy": true}], "energy_above_that_mixture_meV_per_atom": -58}, "notes_on_the_results": {"notes": ["The crystal lies 9 meV per atom above another structure of this formula, one built by analogy with a form of PrZnGe, in space group P6_3/mmc too but with its atoms arranged differently. That structure has a formation energy of −0.802 eV per atom and 23.2 Å³ per atom, and is listed with 12 atoms in its primitive cell. On its own mesh of k-points, that structure's gap is zero in r²SCAN.", "No lower state came from starting with parallel or opposed spins. The first, coarse run had moments, which died in the relaxation."]}, "run_times": {"relaxation_and_ground_state": ["The learned potential PET-MAD, first guess at the structure, which DFT may not use (6 atoms): 9 s on 4 vCPUs (Intel Xeon).", "r²SCAN single point, 10 runs: from 8 s (6 atoms, 81 k-points, spin-polarised) to 29 s (12 atoms, 128 k-points, spin-polarised, light settings) on 4 vCPUs, summing to 2.3 min.", "r²SCAN relaxation, 2 runs (6 atoms, 405 k-points, spin-polarised, 5 steps): 12 to 13 s each on 16 vCPUs.", "r²SCAN single point with band energies (6 atoms, 405 k-points, bands at 158 k-points): 34 s on 4 vCPUs (Intel Xeon).", "Together these used 19 vCPU-minutes."]}}